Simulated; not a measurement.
{"material": "amorphous Ti₀.₆Ga₀.₄O₁.₁N₀.₄₇ on GaN", "family": "amorphous insulators on GaN and silicon carbide", "design": {"channel": "GaN", "host": "Ti", "guest": "Ga", "share": 0.4, "nitrogen": 0.3}, "what": "one periodic stack of amorphous Ti₀.₆Ga₀.₄O₁.₁N₀.₄₇ and GaN(0001), with two interfaces", "formula": "Ga139Ti29H18N145O58", "method": "Quenched from the melt with the learned potential PET-MAD, and partly relaxed in r²SCAN with the channel's inner planes held. The barriers use this stack's line-up, HSE06 edges for the channel, and dielectric-dependent PBE0 edges for the vibrating glass. The channel is two mirrored halves, whose backs are capped with hydrogen and face each other across a gap.", "check_against_measurements": {"summary": "Barriers for holes were compared with 18 photoemission values from three groups, mostly of simple oxides on GaN. A change of insulator within one group's values was 0.63 eV off, against 1.03 eV for predicting no change, but among the metal oxides alone it was hardly better than predicting no change. Barriers for electrons failed the same check (1.6 eV off, no better than no change), and oxynitrides, the interface's own dipole and the other properties are unchecked.", "properties": {"barrier for holes": {"bar": "missed, with an error in a change of 0.63 eV, where 0.5 was allowed and predicting no change gives 1.03", "least_change_taken_as_resolved": "0.65 eV"}}, "failed": {"barrier for electrons": "an error in a change of 1.63 eV, against a bar of 0.50 and 1.60 for predicting no change"}}, "known_limit": "Against 12 measured cases on GaN and SiC, ten of this method's conduction edges were within about 0.8 eV, as often high as low. MgO's was about 3 eV too low, and that of an oxide of Al and Ti 1.5 eV too high. So a change in the barrier for electrons between insulators was no better than predicting none.", "caveats": ["By our own rule, a cell is partly crystallised if its cations' strongest Bragg peak is over half a perfect crystal's. Glassy ones have 0.15 to 0.4 of it, and some lie between.", "The hybrid's gaps of these glasses can miss those of real films by about 2 eV either way. Silica's is 9.9 eV against a measured 8.9 (Afanas'ev and Stesmans, 2000), and MgO's barriers on GaN are 2.3 eV for holes and 0.1 for electrons, against a measured 1.2 and 2.8 (Supardan and colleagues, 2019)."], "against_photoemission": "This very pair wasn't compared. In the check's TiO₂ on GaN, the insulator's conduction edge over the channel's valence edge is 0.53 eV above one group's measured value, and the barrier for holes is 0.34 eV above one group's measured value. Nitrogen moves the valence edge, and this design may miss by another amount.", "quench_ps": 14.4, "partly_crystallised": false, "strongest_bragg_peak_of_the_cations": 0.314, "barriers_ev": {"electrons": 0.337, "holes": 0.148}, "r2scan_gap_at_one_k_point_ev": 2.193, "largest_force_left_ev_angstrom": 0.096, "structure_from_learned_potential": {"lattice_angstrom": [[9.567, 5.524, 0.0], [-9.567, 5.524, 0.0], [0.0, 0.0, 45.943]], "sites_fractional": [["Ga", 0.0011, 0.4972, 0.612], ["Ga", 0.1651, 0.8277, 0.6107], ["Ga", 0.0016, 0.0019, 0.6075], ["Ga", 0.1679, 0.3301, 0.6082], ["Ga", 0.3333, 0.6639, 0.6106], ["Ga", 0.3343, 0.1669, 0.6087], ["Ga", 0.5054, 0.5021, 0.6094], ["Ga", 0.6648, 0.8384, 0.6107], ["Ga", 0.5006, 0.0038, 0.6127], ["Ga", 0.6685, 0.339, 0.6107], ["Ga", 0.8335, 0.6712, 0.6114], ["Ga", 0.8344, 0.1667, 0.6093], ["N", 0.1665, 0.6613, 0.5966], ["N", 0.3315, 0.9963, 0.5972], ["N", 0.1689, 0.1657, 0.5949], ["N", 0.3363, 0.4999, 0.5967], ["N", 0.4957, 0.8344, 0.5975], ["N", 0.5019, 0.3351, 0.5956], ["N", 0.6681, 0.6717, 0.5965], ["N", 0.834, 0.0018, 0.5953], ["N", 0.6682, 0.171, 0.5969], ["N", 0.837, 0.5046, 0.5983], ["N", 0.0009, 0.8323, 0.5968], ["N", 0.0017, 0.3328, 0.5964], ["Ga", 0.1666, 0.6656, 0.5543], ["Ga", 0.3333, 0.9988, 0.5545], ["Ga", 0.1672, 0.1665, 0.553], ["Ga", 0.3342, 0.5006, 0.554], ["Ga", 0.4993, 0.8337, 0.5546], ["Ga", 0.5005, 0.3337, 0.5536], ["Ga", 0.6672, 0.6678, 0.5542], ["Ga", 0.833, 0.0002, 0.5534], ["Ga", 0.6664, 0.1671, 0.5544], ["Ga", 0.8341, 0.5007, 0.5548], ["Ga", 0.0001, 0.8325, 0.5541], ["Ga", 0.9999, 0.3335, 0.554], ["N", 0.0, 0.5, 0.5402], ["N", 0.1667, 0.8333, 0.5402], ["N", 0.0, 0.0, 0.5402], ["N", 0.1667, 0.3333, 0.5402], ["N", 0.3333, 0.6667, 0.5402], ["N", 0.3333, 0.1667, 0.5402], ["N", 0.5, 0.5, 0.5402], ["N", 0.6667, 0.8333, 0.5402], ["N", 0.5, 0.0, 0.5402], ["N", 0.6667, 0.3333, 0.5402], ["N", 0.8333, 0.6667, 0.5402], ["N", 0.8333, 0.1667, 0.5402], ["Ga", 0.0, 0.5, 0.4976], ["Ga", 0.1667, 0.8333, 0.4976], ["Ga", 0.0, 0.0, 0.4976], ["Ga", 0.1667, 0.3333, 0.4976], ["Ga", 0.3333, 0.6667, 0.4976], ["Ga", 0.3333, 0.1667, 0.4976], ["Ga", 0.5, 0.5, 0.4976], ["Ga", 0.6667, 0.8333, 0.4976], ["Ga", 0.5, 0.0, 0.4976], ["Ga", 0.6667, 0.3333, 0.4976], ["Ga", 0.8333, 0.6667, 0.4976], ["Ga", 0.8333, 0.1667, 0.4976], ["N", 0.1667, 0.6667, 0.4837], ["N", 0.3333, 1.0, 0.4837], ["N", 0.1667, 0.1667, 0.4837], ["N", 0.3333, 0.5, 0.4837], ["N", 0.5, 0.8333, 0.4837], ["N", 0.5, 0.3333, 0.4837], ["N", 0.6667, 0.6667, 0.4837], ["N", 0.8333, 1.0, 0.4837], ["N", 0.6667, 0.1667, 0.4837], ["N", 0.8333, 0.5, 0.4837], ["N", 0.0, 0.8333, 0.4837], ["N", 1.0, 0.3333, 0.4837], ["Ga", 0.1667, 0.6667, 0.4411], ["Ga", 0.3333, 1.0, 0.4411], ["Ga", 0.1667, 0.1667, 0.4411], ["Ga", 0.3333, 0.5, 0.4411], ["Ga", 0.5, 0.8333, 0.4411], ["Ga", 0.5, 0.3333, 0.4411], ["Ga", 0.6667, 0.6667, 0.4411], ["Ga", 0.8333, 1.0, 0.4411], ["Ga", 0.6667, 0.1667, 0.4411], ["Ga", 0.8333, 0.5, 0.4411], ["Ga", 0.0, 0.8333, 0.4411], ["Ga", 1.0, 0.3333, 0.4411], ["N", 0.0, 0.5, 0.4272], ["N", 0.1667, 0.8333, 0.4272], ["N", 0.0, 0.0, 0.4272], ["N", 0.1667, 0.3333, 0.4272], ["N", 0.3333, 0.6667, 0.4272], ["N", 0.3333, 0.1667, 0.4272], ["N", 0.5, 0.5, 0.4272], ["N", 0.6667, 0.8333, 0.4272], ["N", 0.5, 0.0, 0.4272], ["N", 0.6667, 0.3333, 0.4272], ["N", 0.8333, 0.6667, 0.4272], ["N", 0.8333, 0.1667, 0.4272], ["Ga", 0.0, 0.5, 0.3846], ["Ga", 0.1667, 0.8333, 0.3846], ["Ga", 0.0, 0.0, 0.3846], ["Ga", 0.1667, 0.3333, 0.3846], ["Ga", 0.3333, 0.6667, 0.3846], ["Ga", 0.3333, 0.1667, 0.3846], ["Ga", 0.5, 0.5, 0.3846], ["Ga", 0.6667, 0.8333, 0.3846], ["Ga", 0.5, 0.0, 0.3846], ["Ga", 0.6667, 0.3333, 0.3846], ["Ga", 0.8333, 0.6667, 0.3846], ["Ga", 0.8333, 0.1667, 0.3846], ["N", 0.1667, 0.6667, 0.3707], ["N", 0.3333, 1.0, 0.3707], ["N", 0.1667, 0.1667, 0.3707], ["N", 0.3333, 0.5, 0.3707], ["N", 0.5, 0.8333, 0.3707], ["N", 0.5, 0.3333, 0.3707], ["N", 0.6667, 0.6667, 0.3707], ["N", 0.8333, 1.0, 0.3707], ["N", 0.6667, 0.1667, 0.3707], ["N", 0.8333, 0.5, 0.3707], ["N", 0.0, 0.8333, 0.3707], ["N", 1.0, 0.3333, 0.3707], ["H", 0.3333, 1.0, 0.3485], ["H", 0.1667, 0.1667, 0.3485], ["H", 0.3333, 0.5, 0.3485], ["H", 0.5, 0.8333, 0.3485], ["H", 0.6667, 0.6667, 0.3485], ["H", 0.6667, 0.1667, 0.3485], ["H", 0.8333, 0.5, 0.3485], ["H", 0.0, 0.8333, 0.3485], ["H", 1.0, 0.3333, 0.3485], ["Ga", 0.9981, 0.4993, 0.0024], ["Ga", 0.1673, 0.8297, 0.0015], ["Ga", 0.0014, 0.9999, 0.0009], ["Ga", 0.17, 0.3329, 0.0006], ["Ga", 0.3322, 0.6661, 0.0003], ["Ga", 0.3318, 0.1622, 0.0001], ["Ga", 0.4985, 0.4958, 0.9997], ["Ga", 0.6686, 0.8361, 0.999], ["Ga", 0.4999, 0.9972, 0.9987], ["Ga", 0.6616, 0.3272, 0.9988], ["Ga", 0.8336, 0.6682, 0.9994], ["Ga", 0.836, 0.1681, 0.001], ["N", 0.1658, 0.6633, 0.0154], ["N", 0.3349, 0.9976, 0.0144], ["N", 0.1677, 0.1657, 0.0146], ["N", 0.3344, 0.5004, 0.0137], ["N", 0.5016, 0.8323, 0.0136], ["N", 0.4987, 0.3296, 0.014], ["N", 0.6651, 0.6663, 0.0123], ["N", 0.8349, 0.0008, 0.0141], ["N", 0.6669, 0.1638, 0.0138], ["N", 0.8265, 0.4976, 0.0137], ["N", 0.9996, 0.8325, 0.0146], ["N", 0.0035, 0.3342, 0.0144], ["Ga", 0.1669, 0.6665, 0.0572], ["Ga", 0.3341, 0.9999, 0.0565], ["Ga", 0.1671, 0.1664, 0.0567], ["Ga", 0.3336, 0.5003, 0.0563], ["Ga", 0.5006, 0.8337, 0.0561], ["Ga", 0.5002, 0.3327, 0.0563], ["Ga", 0.6665, 0.6668, 0.0558], ["Ga", 0.8335, 0.0, 0.0566], ["Ga", 0.6663, 0.1662, 0.0562], ["Ga", 0.8315, 0.4996, 0.0563], ["Ga", 0.9999, 0.8331, 0.0567], ["Ga", 0.0008, 0.3334, 0.0568], ["N", 0.0, 0.5, 0.0705], ["N", 0.1667, 0.8333, 0.0705], ["N", 0.0, 0.0, 0.0705], ["N", 0.1667, 0.3333, 0.0705], ["N", 0.3333, 0.6667, 0.0705], ["N", 0.3333, 0.1667, 0.0705], ["N", 0.5, 0.5, 0.0705], ["N", 0.6667, 0.8333, 0.0705], ["N", 0.5, 0.0, 0.0705], ["N", 0.6667, 0.3333, 0.0705], ["N", 0.8333, 0.6667, 0.0705], ["N", 0.8333, 0.1667, 0.0705], ["Ga", 0.0, 0.5, 0.1131], ["Ga", 0.1667, 0.8333, 0.1131], ["Ga", 0.0, 0.0, 0.1131], ["Ga", 0.1667, 0.3333, 0.1131], ["Ga", 0.3333, 0.6667, 0.1131], ["Ga", 0.3333, 0.1667, 0.1131], ["Ga", 0.5, 0.5, 0.1131], ["Ga", 0.6667, 0.8333, 0.1131], ["Ga", 0.5, 0.0, 0.1131], ["Ga", 0.6667, 0.3333, 0.1131], ["Ga", 0.8333, 0.6667, 0.1131], ["Ga", 0.8333, 0.1667, 0.1131], ["N", 0.1667, 0.6667, 0.127], ["N", 0.3333, 1.0, 0.127], ["N", 0.1667, 0.1667, 0.127], ["N", 0.3333, 0.5, 0.127], ["N", 0.5, 0.8333, 0.127], ["N", 0.5, 0.3333, 0.127], ["N", 0.6667, 0.6667, 0.127], ["N", 0.8333, 1.0, 0.127], ["N", 0.6667, 0.1667, 0.127], ["N", 0.8333, 0.5, 0.127], ["N", 0.0, 0.8333, 0.127], ["N", 1.0, 0.3333, 0.127], ["Ga", 0.1667, 0.6667, 0.1696], ["Ga", 0.3333, 1.0, 0.1696], ["Ga", 0.1667, 0.1667, 0.1696], ["Ga", 0.3333, 0.5, 0.1696], ["Ga", 0.5, 0.8333, 0.1696], ["Ga", 0.5, 0.3333, 0.1696], ["Ga", 0.6667, 0.6667, 0.1696], ["Ga", 0.8333, 1.0, 0.1696], ["Ga", 0.6667, 0.1667, 0.1696], ["Ga", 0.8333, 0.5, 0.1696], ["Ga", 0.0, 0.8333, 0.1696], ["Ga", 1.0, 0.3333, 0.1696], ["N", 0.0, 0.5, 0.1835], ["N", 0.1667, 0.8333, 0.1835], ["N", 0.0, 0.0, 0.1835], ["N", 0.1667, 0.3333, 0.1835], ["N", 0.3333, 0.6667, 0.1835], ["N", 0.3333, 0.1667, 0.1835], ["N", 0.5, 0.5, 0.1835], ["N", 0.6667, 0.8333, 0.1835], ["N", 0.5, 0.0, 0.1835], ["N", 0.6667, 0.3333, 0.1835], ["N", 0.8333, 0.6667, 0.1835], ["N", 0.8333, 0.1667, 0.1835], ["Ga", 0.0, 0.5, 0.2261], ["Ga", 0.1667, 0.8333, 0.2261], ["Ga", 0.0, 0.0, 0.2261], ["Ga", 0.1667, 0.3333, 0.2261], ["Ga", 0.3333, 0.6667, 0.2261], ["Ga", 0.3333, 0.1667, 0.2261], ["Ga", 0.5, 0.5, 0.2261], ["Ga", 0.6667, 0.8333, 0.2261], ["Ga", 0.5, 0.0, 0.2261], ["Ga", 0.6667, 0.3333, 0.2261], ["Ga", 0.8333, 0.6667, 0.2261], ["Ga", 0.8333, 0.1667, 0.2261], ["N", 0.1667, 0.6667, 0.2401], ["N", 0.3333, 1.0, 0.2401], ["N", 0.1667, 0.1667, 0.2401], ["N", 0.3333, 0.5, 0.2401], ["N", 0.5, 0.8333, 0.2401], ["N", 0.5, 0.3333, 0.2401], ["N", 0.6667, 0.6667, 0.2401], ["N", 0.8333, 1.0, 0.2401], ["N", 0.6667, 0.1667, 0.2401], ["N", 0.8333, 0.5, 0.2401], ["N", 0.0, 0.8333, 0.2401], ["N", 1.0, 0.3333, 0.2401], ["H", 0.3333, 1.0, 0.2623], ["H", 0.1667, 0.1667, 0.2623], ["H", 0.3333, 0.5, 0.2623], ["H", 0.5, 0.8333, 0.2623], ["H", 0.6667, 0.6667, 0.2623], ["H", 0.6667, 0.1667, 0.2623], ["H", 0.8333, 0.5, 0.2623], ["H", 0.0, 0.8333, 0.2623], ["H", 1.0, 0.3333, 0.2623], ["Ga", 0.4766, 0.3052, 0.8702], ["O", 0.8798, 0.1454, 0.7525], ["Ti", 0.0366, 0.0345, 0.8883], ["O", 0.6982, 0.7285, 0.9102], ["Ga", 0.2698, 0.5943, 0.7734], ["O", 0.8615, 0.1955, 0.9605], ["O", 0.3604, 0.467, 0.9078], ["O", 0.5097, 0.5116, 0.6505], ["N", 0.4863, 0.9454, 0.7598], ["O", 0.1217, 0.9617, 0.8597], ["O", 0.6415, 0.6429, 0.7057], ["Ti", 0.1297, 0.2499, 0.7836], ["O", 0.5091, 0.6636, 0.8558], ["Ga", 0.1516, 0.3833, 0.7207], ["N", 0.0101, 0.1607, 0.8619], ["O", 0.8102, 0.6884, 0.652], ["O", 0.0897, 0.5143, 0.704], ["Ti", 0.4382, 0.8327, 0.727], ["Ti", 0.0147, 0.1975, 0.9363], ["O", 0.9651, 0.4984, 0.9629], ["N", 0.1578, 0.8136, 0.9606], ["Ti", 0.189, 0.3397, 0.8811], ["O", 0.4653, 0.4121, 0.7531], ["N", 0.0047, 0.3209, 0.9086], ["Ti", 0.3916, 0.9939, 0.838], ["N", 0.1309, 0.4094, 0.7606], ["Ga", 0.534, 0.7804, 0.8246], ["O", 0.6441, 0.2871, 0.9586], ["O", 0.7664, 0.4354, 0.8167], ["O", 0.9285, 0.7718, 0.8121], ["N", 0.6809, 0.8828, 0.6505], ["N", 0.528, 0.1909, 0.8485], ["O", 0.7666, 0.5108, 0.7054], ["N", 0.2703, 0.9689, 0.8075], ["O", 0.7025, 0.1475, 0.9133], ["N", 0.5002, 0.2467, 0.7064], ["N", 0.3209, 0.4116, 0.7044], ["O", 0.9997, 0.0043, 0.6477], ["O", 0.1888, 0.0731, 0.6969], ["Ga", 0.3399, 0.4718, 0.6659], ["O", 0.2743, 0.0202, 0.7429], ["N", 0.8834, 0.9038, 0.7031], ["O", 0.6496, 0.364, 0.6513], ["O", 0.1475, 0.1728, 0.7464], ["Ti", 0.542, 0.5989, 0.8909], ["O", 0.7552, 0.1021, 0.8485], ["N", 0.8743, 0.0254, 0.9113], ["N", 0.3277, 0.3408, 0.8571], ["O", 0.4535, 0.2669, 0.9107], ["Ti", 0.9955, 0.4966, 0.8897], ["O", 0.1632, 0.4936, 0.8641], ["O", 0.8393, 0.1796, 0.6504], ["O", 0.7015, 0.872, 0.9588], ["Ga", 0.1135, 0.1526, 0.6719], ["O", 0.7665, 0.2481, 0.699], ["N", 0.9945, 0.275, 0.8065], ["N", 0.708, 0.8902, 0.8045], ["O", 0.0072, 0.0052, 0.9601], ["Ti", 0.6138, 0.4593, 0.7776], ["O", 0.21, 0.7184, 0.7584], ["Ti", 0.8338, 0.7468, 0.7252], ["Ti", 0.9622, 0.0645, 0.7303], ["O", 0.4909, 0.8375, 0.9129], ["Ti", 0.4991, 0.1956, 0.6672], ["Ga", 0.0503, 0.6062, 0.7355], ["Ga", 0.8283, 0.8624, 0.6646], ["Ga", 0.0982, 0.9459, 0.8192], ["O", 0.2811, 0.8195, 0.8578], ["O", 0.8547, 0.6997, 0.9586], ["N", 0.1623, 0.188, 0.9098], ["Ga", 0.3149, 0.9277, 0.7713], ["Ti", 0.3971, 0.4779, 0.8276], ["N", 0.497, 0.9861, 0.9569], ["Ti", 0.9292, 0.3163, 0.6783], ["Ti", 0.3226, 0.8025, 0.9353], ["N", 0.5269, 0.045, 0.6535], ["O", 0.1777, 0.3125, 0.96], ["O", 0.4198, 0.6619, 0.7434], ["Ti", 0.687, 0.3378, 0.7218], ["O", 0.4702, 0.4525, 0.9606], ["O", 0.731, 0.1893, 0.7958], ["N", 0.0016, 0.6417, 0.8632], ["Ti", 0.8516, 0.1728, 0.8851], ["Ga", 0.6699, 0.5342, 0.6731], ["O", 0.8494, 0.3424, 0.8656], ["N", 0.2829, 0.8095, 0.7006], ["Ti", 0.2029, 0.6376, 0.8384], ["Ga", 0.1572, 0.9735, 0.9431], ["Ti", 0.1218, 0.8025, 0.8837], ["O", 0.0758, 0.5973, 0.8108], ["O", 0.7337, 0.639, 0.7646], ["Ga", 0.9192, 0.6041, 0.8258], ["O", 0.6042, 0.4939, 0.8771], ["N", 0.0154, 0.2174, 0.6983], ["Ga", 0.1886, 0.9091, 0.7103], ["O", 0.5056, 0.9384, 0.8219], ["O", 0.5961, 0.9243, 0.7063], ["Ti", 0.4575, 0.132, 0.9357], ["N", 0.1372, 0.676, 0.9117], ["O", 0.0063, 0.4758, 0.6524], ["N", 0.0138, 0.8608, 0.9123], ["N", 0.3212, 0.1446, 0.9583], ["Ti", 0.7154, 0.2626, 0.8353], ["O", 0.1434, 0.7716, 0.6493], ["O", 0.0313, 0.0596, 0.8052], ["O", 0.3237, 0.6827, 0.9607], ["Ti", 0.9073, 0.109, 0.8266], ["Ga", 0.3255, 0.2061, 0.7255], ["Ti", 0.1851, 0.6675, 0.6725], ["Ga", 0.6286, 0.9991, 0.7868], ["Ti", 0.6306, 0.9681, 0.9338], ["O", 0.1882, 0.3167, 0.6483], ["Ti", 0.3431, 0.3291, 0.9367], ["O", 0.2917, 0.3459, 0.7995], ["O", 0.312, 0.6237, 0.6527], ["Ti", 0.6635, 0.0187, 0.6713], ["Ti", 0.9987, 0.6594, 0.9418], ["Ti", 0.8409, 0.845, 0.9334], ["O", 0.5569, 0.5024, 0.8125], ["Ga", 0.4754, 0.5437, 0.7263], ["O", 0.32, 0.9745, 0.9145], ["O", 0.8983, 0.8935, 0.7548], ["O", 0.3469, 0.1751, 0.6487], ["O", 0.6388, 0.3249, 0.7605], ["Ga", 0.8063, 0.8059, 0.789], ["O", 0.0118, 0.7471, 0.7219], ["O", 0.9039, 0.4452, 0.7508], ["N", 0.3466, 0.6302, 0.812], ["Ga", 0.8104, 0.3213, 0.9407], ["O", 0.8624, 0.4776, 0.9156], ["Ti", 0.908, 0.3046, 0.7732]]}, "structure_after_r2scan": {"lattice_angstrom": [[9.567, 5.524, 0.0], [-9.567, 5.524, 0.0], [0.0, 0.0, 45.943]], "sites_fractional": [["Ga", 0.9996, 0.4964, 0.6123], ["Ga", 0.1628, 0.827, 0.6112], ["Ga", 1.0, 0.0019, 0.6078], ["Ga", 0.1675, 0.3312, 0.6082], ["Ga", 0.3316, 0.6644, 0.6103], ["Ga", 0.3311, 0.1661, 0.6093], ["Ga", 0.5042, 0.5024, 0.6096], ["Ga", 0.6639, 0.8386, 0.611], ["Ga", 0.4996, 0.0042, 0.6128], ["Ga", 0.666, 0.3377, 0.6113], ["Ga", 0.8325, 0.6712, 0.6118], ["Ga", 0.8338, 0.1672, 0.6099], ["N", 0.1647, 0.6615, 0.5966], ["N", 0.3299, 0.9964, 0.5975], ["N", 0.1672, 0.1657, 0.595], ["N", 0.3358, 0.5008, 0.5964], ["N", 0.4951, 0.8351, 0.5975], ["N", 0.4996, 0.3339, 0.5961], ["N", 0.6675, 0.6717, 0.5966], ["N", 0.833, 0.0023, 0.5954], ["N", 0.6675, 0.1714, 0.5971], ["N", 0.8347, 0.5037, 0.5986], ["N", 0.9996, 0.8325, 0.5969], ["N", 0.0007, 0.3328, 0.5964], ["Ga", 0.1663, 0.6657, 0.5544], ["Ga", 0.3331, 0.9989, 0.5548], ["Ga", 0.167, 0.1665, 0.5532], ["Ga", 0.3342, 0.5007, 0.5539], ["Ga", 0.4994, 0.834, 0.5547], ["Ga", 0.5002, 0.3335, 0.5539], ["Ga", 0.6673, 0.6679, 0.5543], ["Ga", 0.8329, 0.0004, 0.5536], ["Ga", 0.6665, 0.1673, 0.5546], ["Ga", 0.8337, 0.5007, 0.5551], ["Ga", 0.9999, 0.8325, 0.5543], ["Ga", 0.9996, 0.3334, 0.5541], ["N", 0.0, 0.5, 0.5402], ["N", 0.1667, 0.8333, 0.5402], ["N", 0.0, 0.0, 0.5402], ["N", 0.1667, 0.3333, 0.5402], ["N", 0.3333, 0.6667, 0.5402], ["N", 0.3333, 0.1667, 0.5402], ["N", 0.5, 0.5, 0.5402], ["N", 0.6667, 0.8333, 0.5402], ["N", 0.5, 0.0, 0.5402], ["N", 0.6667, 0.3333, 0.5402], ["N", 0.8333, 0.6667, 0.5402], ["N", 0.8333, 0.1667, 0.5402], ["Ga", 0.0, 0.5, 0.4976], ["Ga", 0.1667, 0.8333, 0.4976], ["Ga", 0.0, 0.0, 0.4976], ["Ga", 0.1667, 0.3333, 0.4976], ["Ga", 0.3333, 0.6667, 0.4976], ["Ga", 0.3333, 0.1667, 0.4976], ["Ga", 0.5, 0.5, 0.4976], ["Ga", 0.6667, 0.8333, 0.4976], ["Ga", 0.5, 0.0, 0.4976], ["Ga", 0.6667, 0.3333, 0.4976], ["Ga", 0.8333, 0.6667, 0.4976], ["Ga", 0.8333, 0.1667, 0.4976], ["N", 0.1667, 0.6667, 0.4837], ["N", 0.3333, 1.0, 0.4837], ["N", 0.1667, 0.1667, 0.4837], ["N", 0.3333, 0.5, 0.4837], ["N", 0.5, 0.8333, 0.4837], ["N", 0.5, 0.3333, 0.4837], ["N", 0.6667, 0.6667, 0.4837], ["N", 0.8333, 1.0, 0.4837], ["N", 0.6667, 0.1667, 0.4837], ["N", 0.8333, 0.5, 0.4837], ["N", 0.0, 0.8333, 0.4837], ["N", 1.0, 0.3333, 0.4837], ["Ga", 0.1667, 0.6667, 0.4411], ["Ga", 0.3333, 1.0, 0.4411], ["Ga", 0.1667, 0.1667, 0.4411], ["Ga", 0.3333, 0.5, 0.4411], ["Ga", 0.5, 0.8333, 0.4411], ["Ga", 0.5, 0.3333, 0.4411], ["Ga", 0.6667, 0.6667, 0.4411], ["Ga", 0.8333, 1.0, 0.4411], ["Ga", 0.6667, 0.1667, 0.4411], ["Ga", 0.8333, 0.5, 0.4411], ["Ga", 0.0, 0.8333, 0.4411], ["Ga", 1.0, 0.3333, 0.4411], ["N", 0.0, 0.5, 0.4272], ["N", 0.1667, 0.8333, 0.4272], ["N", 0.0, 0.0, 0.4272], ["N", 0.1667, 0.3333, 0.4272], ["N", 0.3333, 0.6667, 0.4272], ["N", 0.3333, 0.1667, 0.4272], ["N", 0.5, 0.5, 0.4272], ["N", 0.6667, 0.8333, 0.4272], ["N", 0.5, 0.0, 0.4272], ["N", 0.6667, 0.3333, 0.4272], ["N", 0.8333, 0.6667, 0.4272], ["N", 0.8333, 0.1667, 0.4272], ["Ga", 0.0, 0.5, 0.3846], ["Ga", 0.1667, 0.8333, 0.3846], ["Ga", 0.0, 0.0, 0.3846], ["Ga", 0.1667, 0.3333, 0.3846], ["Ga", 0.3333, 0.6667, 0.3846], ["Ga", 0.3333, 0.1667, 0.3846], ["Ga", 0.5, 0.5, 0.3846], ["Ga", 0.6667, 0.8333, 0.3846], ["Ga", 0.5, 0.0, 0.3846], ["Ga", 0.6667, 0.3333, 0.3846], ["Ga", 0.8333, 0.6667, 0.3846], ["Ga", 0.8333, 0.1667, 0.3846], ["N", 0.1667, 0.6667, 0.3707], ["N", 0.3333, 1.0, 0.3707], ["N", 0.1667, 0.1667, 0.3707], ["N", 0.3333, 0.5, 0.3707], ["N", 0.5, 0.8333, 0.3707], ["N", 0.5, 0.3333, 0.3707], ["N", 0.6667, 0.6667, 0.3707], ["N", 0.8333, 1.0, 0.3707], ["N", 0.6667, 0.1667, 0.3707], ["N", 0.8333, 0.5, 0.3707], ["N", 0.0, 0.8333, 0.3707], ["N", 1.0, 0.3333, 0.3707], ["H", 0.3333, 1.0, 0.3485], ["H", 0.1667, 0.1667, 0.3485], ["H", 0.3333, 0.5, 0.3485], ["H", 0.5, 0.8333, 0.3485], ["H", 0.6667, 0.6667, 0.3485], ["H", 0.6667, 0.1667, 0.3485], ["H", 0.8333, 0.5, 0.3485], ["H", 0.0, 0.8333, 0.3485], ["H", 1.0, 0.3333, 0.3485], ["Ga", 0.9991, 0.5007, 0.0028], ["Ga", 0.1673, 0.8302, 0.0012], ["Ga", 0.0011, 0.0008, 0.0009], ["Ga", 0.1703, 0.3333, 0.0005], ["Ga", 0.3323, 0.6667, 0.0003], ["Ga", 0.3323, 0.163, 0.0001], ["Ga", 0.4991, 0.4964, 0.9998], ["Ga", 0.669, 0.8374, 0.9989], ["Ga", 0.5004, 0.9981, 0.9987], ["Ga", 0.6624, 0.328, 0.9987], ["Ga", 0.8343, 0.6693, 0.9993], ["Ga", 0.8366, 0.1693, 0.0008], ["N", 0.1668, 0.6648, 0.0155], ["N", 0.3353, 0.9983, 0.0143], ["N", 0.168, 0.1664, 0.0146], ["N", 0.3348, 0.501, 0.0136], ["N", 0.5019, 0.8328, 0.0135], ["N", 0.4993, 0.3302, 0.014], ["N", 0.6658, 0.6675, 0.0122], ["N", 0.8351, 0.0019, 0.0141], ["N", 0.6677, 0.1649, 0.0138], ["N", 0.8268, 0.4985, 0.0138], ["N", 1.0, 0.8336, 0.0146], ["N", 0.0042, 0.335, 0.0143], ["Ga", 0.1671, 0.6668, 0.0572], ["Ga", 0.3341, 1.0, 0.0564], ["Ga", 0.1671, 0.1665, 0.0567], ["Ga", 0.3335, 0.5003, 0.0563], ["Ga", 0.5006, 0.8338, 0.056], ["Ga", 0.5001, 0.3326, 0.0562], ["Ga", 0.6667, 0.6671, 0.0557], ["Ga", 0.8335, 0.0002, 0.0565], ["Ga", 0.6663, 0.1663, 0.0561], ["Ga", 0.8313, 0.4997, 0.0563], ["Ga", 1.0, 0.8333, 0.0566], ["Ga", 0.0009, 0.3334, 0.0568], ["N", 0.0, 0.5, 0.0705], ["N", 0.1667, 0.8333, 0.0705], ["N", 0.0, 0.0, 0.0705], ["N", 0.1667, 0.3333, 0.0705], ["N", 0.3333, 0.6667, 0.0705], ["N", 0.3333, 0.1667, 0.0705], ["N", 0.5, 0.5, 0.0705], ["N", 0.6667, 0.8333, 0.0705], ["N", 0.5, 0.0, 0.0705], ["N", 0.6667, 0.3333, 0.0705], ["N", 0.8333, 0.6667, 0.0705], ["N", 0.8333, 0.1667, 0.0705], ["Ga", 0.0, 0.5, 0.1131], ["Ga", 0.1667, 0.8333, 0.1131], ["Ga", 0.0, 0.0, 0.1131], ["Ga", 0.1667, 0.3333, 0.1131], ["Ga", 0.3333, 0.6667, 0.1131], ["Ga", 0.3333, 0.1667, 0.1131], ["Ga", 0.5, 0.5, 0.1131], ["Ga", 0.6667, 0.8333, 0.1131], ["Ga", 0.5, 0.0, 0.1131], ["Ga", 0.6667, 0.3333, 0.1131], ["Ga", 0.8333, 0.6667, 0.1131], ["Ga", 0.8333, 0.1667, 0.1131], ["N", 0.1667, 0.6667, 0.127], ["N", 0.3333, 1.0, 0.127], ["N", 0.1667, 0.1667, 0.127], ["N", 0.3333, 0.5, 0.127], ["N", 0.5, 0.8333, 0.127], ["N", 0.5, 0.3333, 0.127], ["N", 0.6667, 0.6667, 0.127], ["N", 0.8333, 1.0, 0.127], ["N", 0.6667, 0.1667, 0.127], ["N", 0.8333, 0.5, 0.127], ["N", 0.0, 0.8333, 0.127], ["N", 1.0, 0.3333, 0.127], ["Ga", 0.1667, 0.6667, 0.1696], ["Ga", 0.3333, 1.0, 0.1696], ["Ga", 0.1667, 0.1667, 0.1696], ["Ga", 0.3333, 0.5, 0.1696], ["Ga", 0.5, 0.8333, 0.1696], ["Ga", 0.5, 0.3333, 0.1696], ["Ga", 0.6667, 0.6667, 0.1696], ["Ga", 0.8333, 1.0, 0.1696], ["Ga", 0.6667, 0.1667, 0.1696], ["Ga", 0.8333, 0.5, 0.1696], ["Ga", 0.0, 0.8333, 0.1696], ["Ga", 1.0, 0.3333, 0.1696], ["N", 0.0, 0.5, 0.1835], ["N", 0.1667, 0.8333, 0.1835], ["N", 0.0, 0.0, 0.1835], ["N", 0.1667, 0.3333, 0.1835], ["N", 0.3333, 0.6667, 0.1835], ["N", 0.3333, 0.1667, 0.1835], ["N", 0.5, 0.5, 0.1835], ["N", 0.6667, 0.8333, 0.1835], ["N", 0.5, 0.0, 0.1835], ["N", 0.6667, 0.3333, 0.1835], ["N", 0.8333, 0.6667, 0.1835], ["N", 0.8333, 0.1667, 0.1835], ["Ga", 0.0, 0.5, 0.2261], ["Ga", 0.1667, 0.8333, 0.2261], ["Ga", 0.0, 0.0, 0.2261], ["Ga", 0.1667, 0.3333, 0.2261], ["Ga", 0.3333, 0.6667, 0.2261], ["Ga", 0.3333, 0.1667, 0.2261], ["Ga", 0.5, 0.5, 0.2261], ["Ga", 0.6667, 0.8333, 0.2261], ["Ga", 0.5, 0.0, 0.2261], ["Ga", 0.6667, 0.3333, 0.2261], ["Ga", 0.8333, 0.6667, 0.2261], ["Ga", 0.8333, 0.1667, 0.2261], ["N", 0.1667, 0.6667, 0.2401], ["N", 0.3333, 1.0, 0.2401], ["N", 0.1667, 0.1667, 0.2401], ["N", 0.3333, 0.5, 0.2401], ["N", 0.5, 0.8333, 0.2401], ["N", 0.5, 0.3333, 0.2401], ["N", 0.6667, 0.6667, 0.2401], ["N", 0.8333, 1.0, 0.2401], ["N", 0.6667, 0.1667, 0.2401], ["N", 0.8333, 0.5, 0.2401], ["N", 0.0, 0.8333, 0.2401], ["N", 1.0, 0.3333, 0.2401], ["H", 0.3333, 1.0, 0.2623], ["H", 0.1667, 0.1667, 0.2623], ["H", 0.3333, 0.5, 0.2623], ["H", 0.5, 0.8333, 0.2623], ["H", 0.6667, 0.6667, 0.2623], ["H", 0.6667, 0.1667, 0.2623], ["H", 0.8333, 0.5, 0.2623], ["H", 0.0, 0.8333, 0.2623], ["H", 1.0, 0.3333, 0.2623], ["Ga", 0.4815, 0.3068, 0.8704], ["O", 0.892, 0.1421, 0.7522], ["Ti", 0.0398, 0.0389, 0.8881], ["O", 0.6974, 0.7303, 0.9103], ["Ga", 0.2725, 0.5921, 0.7734], ["O", 0.8631, 0.1979, 0.9604], ["O", 0.3623, 0.4683, 0.9081], ["O", 0.5099, 0.5149, 0.6504], ["N", 0.4849, 0.9428, 0.7601], ["O", 0.1263, 0.9651, 0.8601], ["O", 0.6458, 0.6457, 0.7057], ["Ti", 0.1389, 0.2512, 0.7837], ["O", 0.513, 0.6661, 0.8558], ["Ga", 0.1569, 0.3819, 0.7206], ["N", 0.0136, 0.1643, 0.8619], ["O", 0.8096, 0.6887, 0.6522], ["O", 0.0838, 0.5075, 0.7037], ["Ti", 0.4382, 0.8334, 0.7269], ["Ti", 0.0162, 0.1994, 0.9363], ["O", 0.9705, 0.5047, 0.9636], ["N", 0.1588, 0.8151, 0.9604], ["Ti", 0.1936, 0.3436, 0.8811], ["O", 0.4826, 0.4415, 0.7555], ["N", 0.0066, 0.3224, 0.9087], ["Ti", 0.3982, 0.9943, 0.8382], ["N", 0.1335, 0.4085, 0.7604], ["Ga", 0.5428, 0.7822, 0.824], ["O", 0.6428, 0.2867, 0.9587], ["O", 0.7734, 0.4399, 0.8166], ["O", 0.9367, 0.7772, 0.8126], ["N", 0.6808, 0.8833, 0.6507], ["N", 0.5337, 0.1931, 0.8485], ["O", 0.7539, 0.4974, 0.7052], ["N", 0.2773, 0.9711, 0.8077], ["O", 0.7032, 0.1469, 0.913], ["N", 0.4894, 0.2307, 0.7074], ["N", 0.3265, 0.424, 0.7034], ["O", 0.9992, 0.0063, 0.6479], ["O", 0.1731, 0.0567, 0.6979], ["Ga", 0.3401, 0.4793, 0.6655], ["O", 0.2585, 0.9947, 0.743], ["N", 0.8775, 0.9026, 0.7039], ["O", 0.6401, 0.3594, 0.6518], ["O", 0.1646, 0.1801, 0.7463], ["Ti", 0.5436, 0.5984, 0.8907], ["O", 0.7606, 0.1066, 0.8481], ["N", 0.8764, 0.0275, 0.9108], ["N", 0.3345, 0.3466, 0.8575], ["O", 0.4547, 0.2678, 0.9108], ["Ti", 0.999, 0.4994, 0.8899], ["O", 0.1671, 0.4966, 0.8645], ["O", 0.8368, 0.1795, 0.6507], ["O", 0.6999, 0.8745, 0.9587], ["Ga", 0.1238, 0.156, 0.671], ["O", 0.7682, 0.2443, 0.7001], ["N", 0.002, 0.2773, 0.8063], ["N", 0.7171, 0.8963, 0.8041], ["O", 0.0057, 0.0072, 0.9602], ["Ti", 0.6236, 0.47, 0.7783], ["O", 0.205, 0.7113, 0.7588], ["Ti", 0.8336, 0.7442, 0.7258], ["Ti", 0.9742, 0.0616, 0.7296], ["O", 0.4874, 0.8361, 0.9131], ["Ti", 0.4897, 0.1914, 0.6675], ["Ga", 0.0464, 0.5966, 0.7357], ["Ga", 0.8291, 0.864, 0.6652], ["Ga", 0.1062, 0.9498, 0.8197], ["O", 0.2844, 0.8207, 0.8581], ["O", 0.8568, 0.7008, 0.9586], ["N", 0.1648, 0.1913, 0.9098], ["Ga", 0.3083, 0.9128, 0.7721], ["Ti", 0.4056, 0.4823, 0.8279], ["N", 0.496, 0.9869, 0.9569], ["Ti", 0.9305, 0.3142, 0.6793], ["Ti", 0.32, 0.8008, 0.9354], ["N", 0.5251, 0.0459, 0.6536], ["O", 0.1798, 0.3135, 0.96], ["O", 0.4202, 0.6656, 0.7433], ["Ti", 0.6822, 0.3302, 0.7229], ["O", 0.4726, 0.454, 0.9607], ["O", 0.7384, 0.1907, 0.7951], ["N", 0.9999, 0.6445, 0.8643], ["Ti", 0.855, 0.1746, 0.8846], ["Ga", 0.6675, 0.5351, 0.6733], ["O", 0.8531, 0.3458, 0.8654], ["N", 0.2792, 0.7993, 0.7004], ["Ti", 0.2135, 0.6416, 0.8385], ["Ga", 0.1557, 0.9744, 0.9431], ["Ti", 0.1227, 0.8053, 0.8839], ["O", 0.084, 0.6045, 0.8122], ["O", 0.7485, 0.6502, 0.7648], ["Ga", 0.9247, 0.6086, 0.8263], ["O", 0.6092, 0.4956, 0.8777], ["N", 0.0224, 0.2175, 0.6977], ["Ga", 0.1769, 0.8909, 0.7093], ["O", 0.5113, 0.9391, 0.8222], ["O", 0.5952, 0.926, 0.7061], ["Ti", 0.4539, 0.1307, 0.9356], ["N", 0.1368, 0.6781, 0.9117], ["O", 0.0049, 0.4726, 0.6522], ["N", 0.014, 0.866, 0.9122], ["N", 0.3199, 0.1452, 0.9585], ["Ti", 0.7221, 0.2672, 0.8349], ["O", 0.1363, 0.7691, 0.6496], ["O", 0.0374, 0.0615, 0.8052], ["O", 0.3217, 0.6816, 0.9608], ["Ti", 0.9115, 0.1115, 0.8261], ["Ga", 0.3148, 0.1734, 0.7265], ["Ti", 0.1782, 0.6617, 0.672], ["Ga", 0.6314, 0.0006, 0.7865], ["Ti", 0.627, 0.9664, 0.9338], ["O", 0.1919, 0.3209, 0.6478], ["Ti", 0.3448, 0.3317, 0.937], ["O", 0.2988, 0.3494, 0.7999], ["O", 0.3093, 0.6271, 0.6517], ["Ti", 0.662, 0.0181, 0.6712], ["Ti", 0.9958, 0.6567, 0.9424], ["Ti", 0.8428, 0.8493, 0.9326], ["O", 0.5677, 0.5108, 0.8135], ["Ga", 0.4778, 0.5492, 0.7259], ["O", 0.3202, 0.9751, 0.9144], ["O", 0.9184, 0.8992, 0.7546], ["O", 0.3331, 0.1685, 0.6497], ["O", 0.6345, 0.3251, 0.7608], ["Ga", 0.8213, 0.8175, 0.7888], ["O", 0.0027, 0.7325, 0.7206], ["O", 0.8991, 0.437, 0.7506], ["N", 0.3536, 0.6324, 0.8117], ["Ga", 0.8035, 0.3136, 0.9396], ["O", 0.8641, 0.4748, 0.9162], ["Ti", 0.9128, 0.2987, 0.7721]]}, "definitions": "The barrier for holes is the channel's valence edge less the insulator's, and that for electrons is the insulator's conduction edge less the channel's. By our own rule, the glass's valence edge passes over one filled level for every 20 anions, which in oxides usually puts it 0.2 to 0.7 eV under the highest, and with nitrogen can put it further. Its conduction edge passes over up to as many empty levels that are spread over fewer than ten atoms.", "run_times": ["r²SCAN and HSE06 on the channel's crystal (4 atoms): 11 s on 16 vCPUs (Intel Xeon).", "melt, quench and vibrations of the glass with PET-MAD, 6 runs (115 atoms): 1,394 to 2,117 s each on 4 vCPUs (AMD EPYC, Intel Xeon).", "r²SCAN relaxation of the glass in the DFT code, 6 runs (115 atoms): 445 to 1,252 s each on 16 vCPUs (AMD EPYC, Intel Xeon).", "levels of the glass in the DFT code, once with HSE06 and twice with dielectric-dependent PBE0, 6 runs (115 atoms): 505 to 1,079 s each on 16 vCPUs (AMD EPYC, Intel Xeon).", "melt and quench of the insulator on the channel with PET-MAD, 10 runs (299 atoms): 1,449 to 1,948 s each on 16 vCPUs (AMD EPYC).", "r²SCAN relaxation of the stack in the DFT code, 10 runs (389 atoms): 359 to 1,301 s each on 16 vCPUs (AMD EPYC, Intel Xeon)."]}